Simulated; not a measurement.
{"formula": "AlAsTe", "space_group": "Pca2_1", "property": "relaxed structure and formation energy", "method": {"name": "r²SCAN", "program": "dft", "known_error": "On compounds other than oxides and halides in our tests, it missed measured formation enthalpies by 0.06 eV per atom and volumes by 1.6% on average. Its competing phases and elements may have used any of our builds. Put on one zero, their energies agreed within 0.13 meV per atom in nine of ten, but about one magnetic run in fifty ended in another state."}, "notes": ["A learned potential took the relaxation's first steps, and DFT finished it. No distortion of lower symmetry was looked for, except any that an order of spins or orbitals brings, so the crystal may be unstable against one.", "The values with spin–orbit coupling rest on a further run, with no atom moved. All the others leave it out.", "The hull is built from a list of measured and predicted phases of these elements, in the same method. Most of those were relaxed by a learned potential and then loosely by DFT, which in a few left the potential's cell as it was.", "The formation energy is relative to fcc Al, black As (not its usual form) and trigonal Te.", "Our list of phases has no other structure of this formula, so none was compared."], "caution": "Some of these results are doubtful; see the notes after them.", "structure": {"cell": {"a": 6.513, "b": 6.558, "c": 6.497}, "sites": [["Al", "4a", 0.0191, 0.2137, 0], ["As", "4a", 0.1166, 0.1305, 0.3746], ["Te", "4a", 0.1126, 0.64, 0.1042]], "relaxed_in": "r²SCAN", "before_relaxation": {"source": "a calculated one from the Alexandria database", "space_group": "Pca2_1", "cell": {"a": 6.553, "b": 6.584, "c": 6.542}, "sites": [["Al", "4a", 0.0185, 0.2151, 0], ["As", "4a", 0.1176, 0.1298, 0.3736], ["Te", "4a", 0.1135, 0.6387, 0.1048]]}}, "values": {"formation_energy_eV_per_atom": -0.354, "energy_above_hull_meV_per_atom": 97, "cohesive_energy_eV_per_atom": 3.27, "band_gap_eV": 0.64, "gap_is_direct": false, "least_direct_gap_eV": 1.37, "density_g_per_cm3": 5.49, "volume_Å3_per_atom": 23.13, "magnetic_order": "none", "formation_energy_with_spin_orbit_eV_per_atom": -0.35, "band_gap_with_spin_orbit_eV": 0.62, "least_direct_gap_with_spin_orbit_eV": 1.34, "dimensions_of_bonding": 3, "is_polar": true, "nearest_neighbours_Å": {"Al–As": 2.56, "As–Te": 2.59}, "neighbours": {"Al": "3 As (1 at 2.56 and 2 at 2.57 Å) and 3 Te (1 at 2.88, 1 at 2.90 and 1 at 2.94 Å) [AlAs₃Te₃ octahedron, angles 80 to 101°]", "As": "3 Al (1 at 2.56 and 2 at 2.57 Å) and 1 Te at 2.59 Å", "Te": "1 As at 2.59 Å and 3 Al (1 at 2.88, 1 at 2.90 and 1 at 2.94 Å)"}, "lowest_mixture_of_other_formulas": [{"formula": "Al2Te3", "space_group": "P2_1/c", "share_of_atoms": 0.556, "formation_energy_eV_per_atom": -0.562, "structure_is_from": "the Materials Project"}, {"formula": "AlAs", "space_group": "F-43m", "share_of_atoms": 0.222, "formation_energy_eV_per_atom": -0.626, "structure_is_from": "the Materials Project"}, {"formula": "As", "share_of_atoms": 0.222}], "energy_above_that_mixture_meV_per_atom": 97}, "notes_on_the_results": {"notes": ["With a gap as narrow as this crystal's, r²SCAN can put the wrong valley lowest, as it does in Ge.", "Through its 3 As, Al shares corners with 6 Al (Al–As–Al 114 to 119°). That count leaves out Te.", "No moments survive from a start with parallel spins.", "The band gap is indirect, from the zone-boundary point k = (0, 0.5, 0) to a point near k = (0.49, 0.49, 0.49). The least direct gap lies at Γ. Here k is in the reciprocal axes of the conventional cell.", "Without spin–orbit coupling, a narrow gap in r²SCAN of a compound of Sb, Te, Hg or Tl can be too wide as well as too narrow."]}, "run_times": {"relaxation_and_ground_state": ["The learned potential PET-MAD, first guess at the structure, which DFT may not use (12 atoms): 11 s on 4 vCPUs (AMD EPYC).", "r²SCAN single point, 3 runs (12 atoms): from 8 s (54 k-points) to 21 s (36 k-points, spin-polarised) on 4 vCPUs (AMD EPYC), summing to 42 s.", "r²SCAN relaxation (12 atoms, 36 k-points, 6 steps): 15 s on 4 vCPUs (AMD EPYC).", "r²SCAN relaxation (12 atoms, 128 k-points, 6 steps): 16 s on 16 vCPUs (AMD EPYC).", "r²SCAN single point with band energies, 2 runs (12 atoms, 96 k-points): 8 s (bands at 53 k-points) and 13 s (bands at 110 k-points) on 16 vCPUs (AMD EPYC).", "r²SCAN single point with band energies, 2 runs (12 atoms, 96 k-points, bands at 17 k-points): 14 to 15 s each on 4 vCPUs (AMD EPYC).", "r²SCAN+SOC single point with band energies (12 atoms, 54 k-points, bands at 14 k-points): 15 s on 16 vCPUs (AMD EPYC).", "Together these used 20 vCPU-minutes."]}}